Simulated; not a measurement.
{"material": "amorphous PTaO₅ on 4H-SiC", "family": "amorphous insulators on GaN and silicon carbide", "design": {"channel": "4H-SiC", "host": "P", "guest": "Ta", "share": 0.5, "nitrogen": 0}, "what": "one periodic stack of amorphous PTaO₅ and 4H-SiC(0001), with two interfaces", "formula": "Ta14C120H24O82P14Si120", "method": "Quenched from the melt with the learned potential PET-MAD, and partly relaxed in r²SCAN with the channel's inner planes held. The barriers use this stack's line-up, HSE06 edges for the channel, and dielectric-dependent PBE0 edges for the vibrating glass. The channel is two mirrored halves, whose backs are capped with hydrogen and face each other across a gap.", "check_against_measurements": {"summary": "Barriers for holes were compared with 18 photoemission values from three groups, mostly of simple oxides on GaN. A change of insulator within one group's values was 0.63 eV off, against 1.03 eV for predicting no change, but among the metal oxides alone it was hardly better than predicting no change. Barriers for electrons failed the same check (1.6 eV off, no better than no change), and oxynitrides, the interface's own dipole and the other properties are unchecked.", "properties": {"barrier for holes": {"bar": "missed, with an error in a change of 0.63 eV, where 0.5 was allowed and predicting no change gives 1.03", "least_change_taken_as_resolved": "0.65 eV"}}, "failed": {"barrier for electrons": "an error in a change of 1.63 eV, against a bar of 0.50 and 1.60 for predicting no change"}}, "known_limit": "Against 12 measured cases on GaN and SiC, ten of this method's conduction edges were within about 0.8 eV, as often high as low. MgO's was about 3 eV too low, and that of an oxide of Al and Ti 1.5 eV too high. So a change in the barrier for electrons between insulators was no better than predicting none.", "caveats": ["By our own rule, a cell is partly crystallised if its cations' strongest Bragg peak is over half a perfect crystal's. Glassy ones have 0.15 to 0.4 of it, and some lie between.", "The hybrid's gaps of these glasses can miss those of real films by about 2 eV either way. Silica's is 9.9 eV against a measured 8.9 (Afanas'ev and Stesmans, 2000), and MgO's barriers on GaN are 2.3 eV for holes and 0.1 for electrons, against a measured 1.2 and 2.8 (Supardan and colleagues, 2019)."], "quench_ps": 13.8, "partly_crystallised": false, "strongest_bragg_peak_of_the_cations": 0.257, "barriers_ev": {"electrons": 2.206, "holes": 1.06}, "r2scan_gap_at_one_k_point_ev": 1.837, "largest_force_left_ev_angstrom": 0.182, "structure_from_learned_potential": {"lattice_angstrom": [[9.228, 5.328, 0.0], [-9.228, 5.328, 0.0], [0.0, 0.0, 45.83]], "sites_fractional": [["Si", 0.0045, 0.5105, 0.5997], ["Si", 0.165, 0.8403, 0.5961], ["Si", 0.9984, 0.0028, 0.5955], ["Si", 0.1562, 0.333, 0.6007], ["Si", 0.3361, 0.6676, 0.5978], ["Si", 0.3309, 0.1726, 0.5964], ["Si", 0.4965, 0.5016, 0.5956], ["Si", 0.6612, 0.8305, 0.5981], ["Si", 0.4975, 0.0027, 0.5975], ["Si", 0.66, 0.3337, 0.5964], ["Si", 0.8345, 0.6737, 0.5963], ["Si", 0.8304, 0.1699, 0.5997], ["C", 0.1703, 0.6735, 0.5851], ["C", 0.3319, 0.0041, 0.5837], ["C", 0.1628, 0.1707, 0.5844], ["C", 0.3265, 0.4978, 0.5842], ["C", 0.4991, 0.836, 0.5843], ["C", 0.4965, 0.3369, 0.5824], ["C", 0.6664, 0.6688, 0.5835], ["C", 0.8291, 0.0007, 0.5855], ["C", 0.6651, 0.1676, 0.5841], ["C", 0.8336, 0.5042, 0.586], ["C", 0.9992, 0.8368, 0.582], ["C", 0.9954, 0.3386, 0.5854], ["Si", 0.1676, 0.6675, 0.5431], ["Si", 0.3331, 0.0005, 0.5426], ["Si", 0.1661, 0.1681, 0.543], ["Si", 0.3311, 0.4987, 0.5431], ["Si", 0.4999, 0.8339, 0.543], ["Si", 0.4992, 0.3339, 0.5421], ["Si", 0.6669, 0.6672, 0.5424], ["Si", 0.832, 0.0001, 0.5433], ["Si", 0.6668, 0.1665, 0.5431], ["Si", 0.8338, 0.5005, 0.5434], ["Si", 0.9999, 0.8339, 0.5417], ["Si", 0.9992, 0.3347, 0.5438], ["C", 0.1667, 0.5, 0.5294], ["C", 0.3333, 0.8333, 0.5294], ["C", 0.1667, 1.0, 0.5294], ["C", 0.3333, 0.3333, 0.5294], ["C", 0.5, 0.6667, 0.5294], ["C", 0.5, 0.1667, 0.5294], ["C", 0.6667, 0.5, 0.5294], ["C", 0.8333, 0.8333, 0.5294], ["C", 0.6667, 1.0, 0.5294], ["C", 0.8333, 0.3333, 0.5294], ["C", 0.0, 0.6667, 0.5294], ["C", 0.0, 0.1667, 0.5294], ["Si", 0.1667, 0.5, 0.4881], ["Si", 0.3333, 0.8333, 0.4881], ["Si", 0.1667, 1.0, 0.4881], ["Si", 0.3333, 0.3333, 0.4881], ["Si", 0.5, 0.6667, 0.4881], ["Si", 0.5, 0.1667, 0.4881], ["Si", 0.6667, 0.5, 0.4881], ["Si", 0.8333, 0.8333, 0.4881], ["Si", 0.6667, 1.0, 0.4881], ["Si", 0.8333, 0.3333, 0.4881], ["Si", 0.0, 0.6667, 0.4881], ["Si", 0.0, 0.1667, 0.4881], ["C", 0.1667, 0.6667, 0.4743], ["C", 0.3333, 0.0, 0.4743], ["C", 0.1667, 0.1667, 0.4743], ["C", 0.3333, 0.5, 0.4743], ["C", 0.5, 0.8333, 0.4743], ["C", 0.5, 0.3333, 0.4743], ["C", 0.6667, 0.6667, 0.4743], ["C", 0.8333, 0.0, 0.4743], ["C", 0.6667, 0.1667, 0.4743], ["C", 0.8333, 0.5, 0.4743], ["C", 0.0, 0.8333, 0.4743], ["C", 0.0, 0.3333, 0.4743], ["Si", 0.1667, 0.6667, 0.4331], ["Si", 0.3333, 0.0, 0.4331], ["Si", 0.1667, 0.1667, 0.4331], ["Si", 0.3333, 0.5, 0.4331], ["Si", 0.5, 0.8333, 0.4331], ["Si", 0.5, 0.3333, 0.4331], ["Si", 0.6667, 0.6667, 0.4331], ["Si", 0.8333, 0.0, 0.4331], ["Si", 0.6667, 0.1667, 0.4331], ["Si", 0.8333, 0.5, 0.4331], ["Si", 0.0, 0.8333, 0.4331], ["Si", 0.0, 0.3333, 0.4331], ["C", 1.0, 0.5, 0.4195], ["C", 0.1667, 0.8333, 0.4195], ["C", 0.0, 0.0, 0.4195], ["C", 0.1667, 0.3333, 0.4195], ["C", 0.3333, 0.6667, 0.4195], ["C", 0.3333, 0.1667, 0.4195], ["C", 0.5, 0.5, 0.4195], ["C", 0.6667, 0.8333, 0.4195], ["C", 0.5, 1.0, 0.4195], ["C", 0.6667, 0.3333, 0.4195], ["C", 0.8333, 0.6667, 0.4195], ["C", 0.8333, 0.1667, 0.4195], ["Si", 1.0, 0.5, 0.3782], ["Si", 0.1667, 0.8333, 0.3782], ["Si", 0.0, 0.0, 0.3782], ["Si", 0.1667, 0.3333, 0.3782], ["Si", 0.3333, 0.6667, 0.3782], ["Si", 0.3333, 0.1667, 0.3782], ["Si", 0.5, 0.5, 0.3782], ["Si", 0.6667, 0.8333, 0.3782], ["Si", 0.5, 1.0, 0.3782], ["Si", 0.6667, 0.3333, 0.3782], ["Si", 0.8333, 0.6667, 0.3782], ["Si", 0.8333, 0.1667, 0.3782], ["C", 0.1667, 0.6667, 0.3644], ["C", 0.3333, 0.0, 0.3644], ["C", 0.1667, 0.1667, 0.3644], ["C", 0.3333, 0.5, 0.3644], ["C", 0.5, 0.8333, 0.3644], ["C", 0.5, 0.3333, 0.3644], ["C", 0.6667, 0.6667, 0.3644], ["C", 0.8333, 0.0, 0.3644], ["C", 0.6667, 0.1667, 0.3644], ["C", 0.8333, 0.5, 0.3644], ["C", 0.0, 0.8333, 0.3644], ["C", 0.0, 0.3333, 0.3644], ["H", 0.1667, 0.6667, 0.3411], ["H", 0.3333, 0.0, 0.3411], ["H", 0.1667, 0.1667, 0.3411], ["H", 0.3333, 0.5, 0.3411], ["H", 0.5, 0.8333, 0.3411], ["H", 0.5, 0.3333, 0.3411], ["H", 0.6667, 0.6667, 0.3411], ["H", 0.8333, 0.0, 0.3411], ["H", 0.6667, 0.1667, 0.3411], ["H", 0.8333, 0.5, 0.3411], ["H", 0.0, 0.8333, 0.3411], ["H", 0.0, 0.3333, 0.3411], ["Si", 0.0044, 0.5092, 0.9977], ["Si", 0.1726, 0.8397, 0.0023], ["Si", 0.0051, 0.0072, 0.999], ["Si", 0.174, 0.3372, 0.9992], ["Si", 0.3343, 0.6615, 0.999], ["Si", 0.3328, 0.1686, 1.0], ["Si", 0.5029, 0.5006, 0.0014], ["Si", 0.6625, 0.8349, 0.9976], ["Si", 0.5023, 0.0044, 0.0025], ["Si", 0.6681, 0.3349, 0.0023], ["Si", 0.8419, 0.6751, 0.999], ["Si", 0.8327, 0.17, 0.0006], ["C", 0.1698, 0.6686, 0.0134], ["C", 0.3375, 0.0052, 0.0147], ["C", 0.1682, 0.1704, 0.0142], ["C", 0.3362, 0.5002, 0.015], ["C", 0.4989, 0.8339, 0.0129], ["C", 0.5016, 0.3334, 0.0143], ["C", 0.6715, 0.6725, 0.012], ["C", 0.8324, 0.0012, 0.0117], ["C", 0.6694, 0.1694, 0.0158], ["C", 0.8361, 0.5042, 0.0127], ["C", 0.004, 0.8399, 0.0141], ["C", 0.003, 0.3383, 0.011], ["Si", 0.1671, 0.6663, 0.0547], ["Si", 0.3339, 0.0011, 0.0556], ["Si", 0.167, 0.1674, 0.0549], ["Si", 0.3334, 0.4997, 0.0552], ["Si", 0.4997, 0.8328, 0.0547], ["Si", 0.4997, 0.333, 0.0553], ["Si", 0.6679, 0.6685, 0.0543], ["Si", 0.8329, 0.9997, 0.0542], ["Si", 0.6672, 0.167, 0.0561], ["Si", 0.8344, 0.5012, 0.0546], ["Si", 0.0004, 0.8347, 0.055], ["Si", 0.0008, 0.3347, 0.0541], ["C", 0.1667, 0.5, 0.0686], ["C", 0.3333, 0.8333, 0.0686], ["C", 0.1667, 1.0, 0.0686], ["C", 0.3333, 0.3333, 0.0686], ["C", 0.5, 0.6667, 0.0686], ["C", 0.5, 0.1667, 0.0686], ["C", 0.6667, 0.5, 0.0686], ["C", 0.8333, 0.8333, 0.0686], ["C", 0.6667, 1.0, 0.0686], ["C", 0.8333, 0.3333, 0.0686], ["C", 0.0, 0.6667, 0.0686], ["C", 0.0, 0.1667, 0.0686], ["Si", 0.1667, 0.5, 0.1099], ["Si", 0.3333, 0.8333, 0.1099], ["Si", 0.1667, 1.0, 0.1099], ["Si", 0.3333, 0.3333, 0.1099], ["Si", 0.5, 0.6667, 0.1099], ["Si", 0.5, 0.1667, 0.1099], ["Si", 0.6667, 0.5, 0.1099], ["Si", 0.8333, 0.8333, 0.1099], ["Si", 0.6667, 1.0, 0.1099], ["Si", 0.8333, 0.3333, 0.1099], ["Si", 0.0, 0.6667, 0.1099], ["Si", 0.0, 0.1667, 0.1099], ["C", 0.1667, 0.6667, 0.1236], ["C", 0.3333, 0.0, 0.1236], ["C", 0.1667, 0.1667, 0.1236], ["C", 0.3333, 0.5, 0.1236], ["C", 0.5, 0.8333, 0.1236], ["C", 0.5, 0.3333, 0.1236], ["C", 0.6667, 0.6667, 0.1236], ["C", 0.8333, 0.0, 0.1236], ["C", 0.6667, 0.1667, 0.1236], ["C", 0.8333, 0.5, 0.1236], ["C", 0.0, 0.8333, 0.1236], ["C", 0.0, 0.3333, 0.1236], ["Si", 0.1667, 0.6667, 0.1648], ["Si", 0.3333, 0.0, 0.1648], ["Si", 0.1667, 0.1667, 0.1648], ["Si", 0.3333, 0.5, 0.1648], ["Si", 0.5, 0.8333, 0.1648], ["Si", 0.5, 0.3333, 0.1648], ["Si", 0.6667, 0.6667, 0.1648], ["Si", 0.8333, 0.0, 0.1648], ["Si", 0.6667, 0.1667, 0.1648], ["Si", 0.8333, 0.5, 0.1648], ["Si", 0.0, 0.8333, 0.1648], ["Si", 0.0, 0.3333, 0.1648], ["C", 1.0, 0.5, 0.1784], ["C", 0.1667, 0.8333, 0.1784], ["C", 0.0, 0.0, 0.1784], ["C", 0.1667, 0.3333, 0.1784], ["C", 0.3333, 0.6667, 0.1784], ["C", 0.3333, 0.1667, 0.1784], ["C", 0.5, 0.5, 0.1784], ["C", 0.6667, 0.8333, 0.1784], ["C", 0.5, 1.0, 0.1784], ["C", 0.6667, 0.3333, 0.1784], ["C", 0.8333, 0.6667, 0.1784], ["C", 0.8333, 0.1667, 0.1784], ["Si", 1.0, 0.5, 0.2198], ["Si", 0.1667, 0.8333, 0.2198], ["Si", 0.0, 0.0, 0.2198], ["Si", 0.1667, 0.3333, 0.2198], ["Si", 0.3333, 0.6667, 0.2198], ["Si", 0.3333, 0.1667, 0.2198], ["Si", 0.5, 0.5, 0.2198], ["Si", 0.6667, 0.8333, 0.2198], ["Si", 0.5, 1.0, 0.2198], ["Si", 0.6667, 0.3333, 0.2198], ["Si", 0.8333, 0.6667, 0.2198], ["Si", 0.8333, 0.1667, 0.2198], ["C", 0.1667, 0.6667, 0.2335], ["C", 0.3333, 0.0, 0.2335], ["C", 0.1667, 0.1667, 0.2335], ["C", 0.3333, 0.5, 0.2335], ["C", 0.5, 0.8333, 0.2335], ["C", 0.5, 0.3333, 0.2335], ["C", 0.6667, 0.6667, 0.2335], ["C", 0.8333, 0.0, 0.2335], ["C", 0.6667, 0.1667, 0.2335], ["C", 0.8333, 0.5, 0.2335], ["C", 0.0, 0.8333, 0.2335], ["C", 0.0, 0.3333, 0.2335], ["H", 0.1667, 0.6667, 0.2569], ["H", 0.3333, 0.0, 0.2569], ["H", 0.1667, 0.1667, 0.2569], ["H", 0.3333, 0.5, 0.2569], ["H", 0.5, 0.8333, 0.2569], ["H", 0.5, 0.3333, 0.2569], ["H", 0.6667, 0.6667, 0.2569], ["H", 0.8333, 0.0, 0.2569], ["H", 0.6667, 0.1667, 0.2569], ["H", 0.8333, 0.5, 0.2569], ["H", 0.0, 0.8333, 0.2569], ["H", 0.0, 0.3333, 0.2569], ["O", 0.1637, 0.901, 0.7216], ["O", 0.759, 0.5521, 0.7731], ["P", 0.4964, 0.1439, 0.7923], ["Ta", 0.6748, 0.5361, 0.7378], ["O", 0.5131, 0.4403, 0.8448], ["P", 0.6498, 0.4428, 0.8546], ["O", 0.1938, 0.3419, 0.9635], ["O", 0.9149, 0.0491, 0.8632], ["O", 0.227, 0.183, 0.7422], ["O", 0.4796, 0.0014, 0.8759], ["O", 0.7627, 0.4047, 0.7254], ["Ta", 0.1394, 0.269, 0.7636], ["O", 0.4426, 0.5661, 0.8084], ["O", 0.064, 0.4553, 0.6809], ["O", 0.4908, 0.6289, 0.6787], ["O", 0.0181, 0.0275, 0.9638], ["O", 0.8319, 0.1654, 0.6351], ["O", 0.5612, 0.8663, 0.7089], ["O", 0.3325, 0.7669, 0.8119], ["Ta", 0.6643, 0.1585, 0.878], ["O", 0.4409, 0.0486, 0.8193], ["O", 0.0662, 0.1925, 0.9059], ["O", 0.3367, 0.6326, 0.9645], ["O", 0.8987, 0.6891, 0.7194], ["O", 0.6229, 0.3093, 0.8725], ["P", 0.4964, 0.6528, 0.6478], ["O", 0.989, 0.6116, 0.8623], ["P", 0.0719, 0.333, 0.8226], ["P", 0.3178, 0.7098, 0.9013], ["O", 0.8504, 0.5068, 0.67], ["O", 0.6656, 0.7146, 0.7309], ["O", 0.9225, 0.8125, 0.8594], ["O", 0.8644, 0.7133, 0.6325], ["P", 0.0006, 0.8504, 0.6447], ["O", 0.6133, 0.8302, 0.8533], ["O", 0.4629, 0.7323, 0.7573], ["O", 0.1928, 0.7235, 0.9143], ["Ta", 0.4799, 0.1596, 0.6547], ["Ta", 0.7937, 0.8661, 0.8393], ["O", 0.8708, 0.9918, 0.8075], ["O", 0.3546, 0.0956, 0.6873], ["O", 0.3355, 0.3229, 0.9193], ["Ta", 0.4817, 0.8981, 0.8394], ["O", 0.6505, 0.1738, 0.7839], ["P", 0.0025, 0.5478, 0.6687], ["P", 0.6602, 0.1706, 0.9538], ["O", 0.3641, 0.6628, 0.6334], ["O", 0.9309, 0.7099, 0.9079], ["Ta", 0.3657, 0.4879, 0.9386], ["O", 0.7142, 0.9493, 0.7539], ["P", 0.0411, 0.7847, 0.7055], ["O", 0.7332, 0.4591, 0.8267], ["O", 0.4982, 0.2871, 0.796], ["O", 0.0918, 0.3105, 0.856], ["Ta", 0.3356, 0.6241, 0.7888], ["Ta", 0.9707, 0.25, 0.6684], ["P", 0.7034, 0.2598, 0.7096], ["O", 0.9988, 0.9838, 0.6321], ["Ta", 0.7635, 0.0714, 0.788], ["O", 0.649, 0.1706, 0.9217], ["P", 0.9832, 0.1902, 0.8793], ["O", 0.1247, 0.3181, 0.6352], ["O", 0.0326, 0.1507, 0.6865], ["O", 0.7227, 0.9311, 0.9108], ["O", 0.5154, 0.4962, 0.7631], ["O", 0.5557, 0.6544, 0.9219], ["O", 0.3399, 0.7384, 0.8689], ["O", 0.0127, 0.5418, 0.9617], ["O", 0.4577, 0.8192, 0.9199], ["O", 0.1501, 0.2601, 0.8053], ["O", 0.5255, 0.0337, 0.9662], ["P", 0.6051, 0.8139, 0.9276], ["O", 0.5733, 0.1398, 0.726], ["O", 0.3193, 0.159, 0.965], ["O", 0.5003, 0.3412, 0.7231], ["O", 0.3896, 0.0663, 0.7666], ["O", 0.1572, 0.4919, 0.8155], ["O", 0.044, 0.5551, 0.6346], ["O", 0.1797, 0.8478, 0.9668], ["O", 0.8742, 0.2389, 0.8868], ["O", 0.4995, 0.5224, 0.6311], ["O", 0.1383, 0.8514, 0.6326], ["O", 0.9171, 0.2613, 0.8125], ["O", 0.6331, 0.7947, 0.6338], ["Ta", 0.1747, 0.1324, 0.9351], ["Ta", 0.043, 0.7133, 0.9409], ["O", 0.8198, 0.2243, 0.6996], ["O", 0.6884, 0.1003, 0.842], ["O", 0.9468, 0.1849, 0.7589], ["O", 0.6419, 0.8392, 0.9616], ["O", 0.6649, 0.3094, 0.9659], ["Ta", 0.5944, 0.5069, 0.8016], ["P", 0.9107, 0.6781, 0.8749], ["P", 0.5974, 0.8165, 0.7356], ["O", 0.2833, 0.5541, 0.9074], ["O", 0.7349, 0.5727, 0.8759], ["O", 0.6256, 0.3153, 0.6303], ["O", 0.8777, 0.6913, 0.964], ["O", 0.337, 0.176, 0.6317], ["Ta", 0.3798, 0.1461, 0.7281], ["O", 0.8, 0.1714, 0.9642], ["O", 0.7205, 0.702, 0.8154], ["O", 0.5959, 0.917, 0.8031], ["O", 0.6347, 0.2663, 0.6802], ["O", 0.4852, 0.009, 0.6334], ["O", 0.101, 0.7001, 0.685], ["O", 0.1587, 0.9784, 0.9178], ["O", 0.5006, 0.4897, 0.9664], ["O", 0.0008, 0.8615, 0.6775], ["O", 0.2153, 0.4668, 0.7597]]}, "structure_after_r2scan": {"lattice_angstrom": [[9.228, 5.328, 0.0], [-9.228, 5.328, 0.0], [0.0, 0.0, 45.83]], "sites_fractional": [["Si", 0.0015, 0.5023, 0.5988], ["Si", 0.1646, 0.8352, 0.5961], ["Si", 0.9983, 0.9982, 0.5965], ["Si", 0.1595, 0.3301, 0.5999], ["Si", 0.334, 0.6638, 0.5971], ["Si", 0.3317, 0.1676, 0.5972], ["Si", 0.4961, 0.4979, 0.5958], ["Si", 0.6594, 0.826, 0.5985], ["Si", 0.4981, 0.9982, 0.5964], ["Si", 0.6606, 0.3316, 0.5973], ["Si", 0.834, 0.6693, 0.5967], ["Si", 0.8327, 0.1648, 0.6001], ["C", 0.1678, 0.6683, 0.585], ["C", 0.3314, 0.9996, 0.5835], ["C", 0.1634, 0.1658, 0.5848], ["C", 0.3274, 0.4952, 0.5837], ["C", 0.4986, 0.832, 0.5838], ["C", 0.4966, 0.3333, 0.5829], ["C", 0.6663, 0.6653, 0.5838], ["C", 0.8291, 0.9957, 0.5858], ["C", 0.667, 0.1658, 0.5846], ["C", 0.8328, 0.5005, 0.5857], ["C", 0.9988, 0.8334, 0.5824], ["C", 0.9964, 0.3337, 0.5851], ["Si", 0.1673, 0.6669, 0.5431], ["Si", 0.3328, 0.9998, 0.5426], ["Si", 0.1663, 0.167, 0.5432], ["Si", 0.3313, 0.4982, 0.5429], ["Si", 0.5001, 0.8332, 0.5428], ["Si", 0.499, 0.3333, 0.5425], ["Si", 0.667, 0.6667, 0.5427], ["Si", 0.8319, 0.9989, 0.5436], ["Si", 0.6675, 0.1667, 0.5433], ["Si", 0.8332, 0.4997, 0.5434], ["Si", 0.9998, 0.8335, 0.542], ["Si", 0.9991, 0.3334, 0.5437], ["C", 0.1667, 0.5, 0.5294], ["C", 0.3333, 0.8333, 0.5294], ["C", 0.1667, 1.0, 0.5294], ["C", 0.3333, 0.3333, 0.5294], ["C", 0.5, 0.6667, 0.5294], ["C", 0.5, 0.1667, 0.5294], ["C", 0.6667, 0.5, 0.5294], ["C", 0.8333, 0.8333, 0.5294], ["C", 0.6667, 1.0, 0.5294], ["C", 0.8333, 0.3333, 0.5294], ["C", 0.0, 0.6667, 0.5294], ["C", 0.0, 0.1667, 0.5294], ["Si", 0.1667, 0.5, 0.4881], ["Si", 0.3333, 0.8333, 0.4881], ["Si", 0.1667, 1.0, 0.4881], ["Si", 0.3333, 0.3333, 0.4881], ["Si", 0.5, 0.6667, 0.4881], ["Si", 0.5, 0.1667, 0.4881], ["Si", 0.6667, 0.5, 0.4881], ["Si", 0.8333, 0.8333, 0.4881], ["Si", 0.6667, 1.0, 0.4881], ["Si", 0.8333, 0.3333, 0.4881], ["Si", 0.0, 0.6667, 0.4881], ["Si", 0.0, 0.1667, 0.4881], ["C", 0.1667, 0.6667, 0.4743], ["C", 0.3333, 0.0, 0.4743], ["C", 0.1667, 0.1667, 0.4743], ["C", 0.3333, 0.5, 0.4743], ["C", 0.5, 0.8333, 0.4743], ["C", 0.5, 0.3333, 0.4743], ["C", 0.6667, 0.6667, 0.4743], ["C", 0.8333, 0.0, 0.4743], ["C", 0.6667, 0.1667, 0.4743], ["C", 0.8333, 0.5, 0.4743], ["C", 0.0, 0.8333, 0.4743], ["C", 0.0, 0.3333, 0.4743], ["Si", 0.1667, 0.6667, 0.4331], ["Si", 0.3333, 0.0, 0.4331], ["Si", 0.1667, 0.1667, 0.4331], ["Si", 0.3333, 0.5, 0.4331], ["Si", 0.5, 0.8333, 0.4331], ["Si", 0.5, 0.3333, 0.4331], ["Si", 0.6667, 0.6667, 0.4331], ["Si", 0.8333, 0.0, 0.4331], ["Si", 0.6667, 0.1667, 0.4331], ["Si", 0.8333, 0.5, 0.4331], ["Si", 0.0, 0.8333, 0.4331], ["Si", 0.0, 0.3333, 0.4331], ["C", 1.0, 0.5, 0.4195], ["C", 0.1667, 0.8333, 0.4195], ["C", 0.0, 0.0, 0.4195], ["C", 0.1667, 0.3333, 0.4195], ["C", 0.3333, 0.6667, 0.4195], ["C", 0.3333, 0.1667, 0.4195], ["C", 0.5, 0.5, 0.4195], ["C", 0.6667, 0.8333, 0.4195], ["C", 0.5, 1.0, 0.4195], ["C", 0.6667, 0.3333, 0.4195], ["C", 0.8333, 0.6667, 0.4195], ["C", 0.8333, 0.1667, 0.4195], ["Si", 1.0, 0.5, 0.3782], ["Si", 0.1667, 0.8333, 0.3782], ["Si", 0.0, 0.0, 0.3782], ["Si", 0.1667, 0.3333, 0.3782], ["Si", 0.3333, 0.6667, 0.3782], ["Si", 0.3333, 0.1667, 0.3782], ["Si", 0.5, 0.5, 0.3782], ["Si", 0.6667, 0.8333, 0.3782], ["Si", 0.5, 1.0, 0.3782], ["Si", 0.6667, 0.3333, 0.3782], ["Si", 0.8333, 0.6667, 0.3782], ["Si", 0.8333, 0.1667, 0.3782], ["C", 0.1667, 0.6667, 0.3644], ["C", 0.3333, 0.0, 0.3644], ["C", 0.1667, 0.1667, 0.3644], ["C", 0.3333, 0.5, 0.3644], ["C", 0.5, 0.8333, 0.3644], ["C", 0.5, 0.3333, 0.3644], ["C", 0.6667, 0.6667, 0.3644], ["C", 0.8333, 0.0, 0.3644], ["C", 0.6667, 0.1667, 0.3644], ["C", 0.8333, 0.5, 0.3644], ["C", 0.0, 0.8333, 0.3644], ["C", 0.0, 0.3333, 0.3644], ["H", 0.1667, 0.6667, 0.3411], ["H", 0.3333, 0.0, 0.3411], ["H", 0.1667, 0.1667, 0.3411], ["H", 0.3333, 0.5, 0.3411], ["H", 0.5, 0.8333, 0.3411], ["H", 0.5, 0.3333, 0.3411], ["H", 0.6667, 0.6667, 0.3411], ["H", 0.8333, 0.0, 0.3411], ["H", 0.6667, 0.1667, 0.3411], ["H", 0.8333, 0.5, 0.3411], ["H", 0.0, 0.8333, 0.3411], ["H", 0.0, 0.3333, 0.3411], ["Si", 0.0035, 0.509, 0.9977], ["Si", 0.1732, 0.8351, 0.0025], ["Si", 0.0029, 0.0047, 0.0001], ["Si", 0.1722, 0.3334, 0.9997], ["Si", 0.3321, 0.6566, 0.9994], ["Si", 0.3309, 0.1635, 0.0009], ["Si", 0.5023, 0.4979, 0.0016], ["Si", 0.6599, 0.8322, 0.9976], ["Si", 0.5018, 0.0034, 0.002], ["Si", 0.6675, 0.334, 0.0023], ["Si", 0.8409, 0.6746, 0.9992], ["Si", 0.8322, 0.1691, 0.0006], ["C", 0.1695, 0.6651, 0.0141], ["C", 0.3372, 0.0021, 0.0151], ["C", 0.167, 0.1676, 0.0148], ["C", 0.3355, 0.4966, 0.0153], ["C", 0.4973, 0.8322, 0.0126], ["C", 0.5003, 0.3306, 0.0143], ["C", 0.6699, 0.671, 0.0121], ["C", 0.8301, 0.999, 0.0117], ["C", 0.6689, 0.1683, 0.0158], ["C", 0.8346, 0.5033, 0.013], ["C", 0.0046, 0.8386, 0.0143], ["C", 0.0025, 0.337, 0.011], ["Si", 0.167, 0.6655, 0.0548], ["Si", 0.334, 0.0004, 0.0556], ["Si", 0.1669, 0.1669, 0.0552], ["Si", 0.3332, 0.4989, 0.0553], ["Si", 0.4991, 0.8325, 0.0545], ["Si", 0.4995, 0.3324, 0.0553], ["Si", 0.6676, 0.6682, 0.0542], ["Si", 0.8322, 0.9992, 0.0542], ["Si", 0.667, 0.1668, 0.0559], ["Si", 0.8341, 0.501, 0.0545], ["Si", 0.0007, 0.8345, 0.055], ["Si", 0.0008, 0.3346, 0.054], ["C", 0.1667, 0.5, 0.0686], ["C", 0.3333, 0.8333, 0.0686], ["C", 0.1667, 1.0, 0.0686], ["C", 0.3333, 0.3333, 0.0686], ["C", 0.5, 0.6667, 0.0686], ["C", 0.5, 0.1667, 0.0686], ["C", 0.6667, 0.5, 0.0686], ["C", 0.8333, 0.8333, 0.0686], ["C", 0.6667, 1.0, 0.0686], ["C", 0.8333, 0.3333, 0.0686], ["C", 0.0, 0.6667, 0.0686], ["C", 0.0, 0.1667, 0.0686], ["Si", 0.1667, 0.5, 0.1099], ["Si", 0.3333, 0.8333, 0.1099], ["Si", 0.1667, 1.0, 0.1099], ["Si", 0.3333, 0.3333, 0.1099], ["Si", 0.5, 0.6667, 0.1099], ["Si", 0.5, 0.1667, 0.1099], ["Si", 0.6667, 0.5, 0.1099], ["Si", 0.8333, 0.8333, 0.1099], ["Si", 0.6667, 1.0, 0.1099], ["Si", 0.8333, 0.3333, 0.1099], ["Si", 0.0, 0.6667, 0.1099], ["Si", 0.0, 0.1667, 0.1099], ["C", 0.1667, 0.6667, 0.1236], ["C", 0.3333, 0.0, 0.1236], ["C", 0.1667, 0.1667, 0.1236], ["C", 0.3333, 0.5, 0.1236], ["C", 0.5, 0.8333, 0.1236], ["C", 0.5, 0.3333, 0.1236], ["C", 0.6667, 0.6667, 0.1236], ["C", 0.8333, 0.0, 0.1236], ["C", 0.6667, 0.1667, 0.1236], ["C", 0.8333, 0.5, 0.1236], ["C", 0.0, 0.8333, 0.1236], ["C", 0.0, 0.3333, 0.1236], ["Si", 0.1667, 0.6667, 0.1648], ["Si", 0.3333, 0.0, 0.1648], ["Si", 0.1667, 0.1667, 0.1648], ["Si", 0.3333, 0.5, 0.1648], ["Si", 0.5, 0.8333, 0.1648], ["Si", 0.5, 0.3333, 0.1648], ["Si", 0.6667, 0.6667, 0.1648], ["Si", 0.8333, 0.0, 0.1648], ["Si", 0.6667, 0.1667, 0.1648], ["Si", 0.8333, 0.5, 0.1648], ["Si", 0.0, 0.8333, 0.1648], ["Si", 0.0, 0.3333, 0.1648], ["C", 1.0, 0.5, 0.1784], ["C", 0.1667, 0.8333, 0.1784], ["C", 0.0, 0.0, 0.1784], ["C", 0.1667, 0.3333, 0.1784], ["C", 0.3333, 0.6667, 0.1784], ["C", 0.3333, 0.1667, 0.1784], ["C", 0.5, 0.5, 0.1784], ["C", 0.6667, 0.8333, 0.1784], ["C", 0.5, 1.0, 0.1784], ["C", 0.6667, 0.3333, 0.1784], ["C", 0.8333, 0.6667, 0.1784], ["C", 0.8333, 0.1667, 0.1784], ["Si", 1.0, 0.5, 0.2198], ["Si", 0.1667, 0.8333, 0.2198], ["Si", 0.0, 0.0, 0.2198], ["Si", 0.1667, 0.3333, 0.2198], ["Si", 0.3333, 0.6667, 0.2198], ["Si", 0.3333, 0.1667, 0.2198], ["Si", 0.5, 0.5, 0.2198], ["Si", 0.6667, 0.8333, 0.2198], ["Si", 0.5, 1.0, 0.2198], ["Si", 0.6667, 0.3333, 0.2198], ["Si", 0.8333, 0.6667, 0.2198], ["Si", 0.8333, 0.1667, 0.2198], ["C", 0.1667, 0.6667, 0.2335], ["C", 0.3333, 0.0, 0.2335], ["C", 0.1667, 0.1667, 0.2335], ["C", 0.3333, 0.5, 0.2335], ["C", 0.5, 0.8333, 0.2335], ["C", 0.5, 0.3333, 0.2335], ["C", 0.6667, 0.6667, 0.2335], ["C", 0.8333, 0.0, 0.2335], ["C", 0.6667, 0.1667, 0.2335], ["C", 0.8333, 0.5, 0.2335], ["C", 0.0, 0.8333, 0.2335], ["C", 0.0, 0.3333, 0.2335], ["H", 0.1667, 0.6667, 0.2569], ["H", 0.3333, 0.0, 0.2569], ["H", 0.1667, 0.1667, 0.2569], ["H", 0.3333, 0.5, 0.2569], ["H", 0.5, 0.8333, 0.2569], ["H", 0.5, 0.3333, 0.2569], ["H", 0.6667, 0.6667, 0.2569], ["H", 0.8333, 0.0, 0.2569], ["H", 0.6667, 0.1667, 0.2569], ["H", 0.8333, 0.5, 0.2569], ["H", 0.0, 0.8333, 0.2569], ["H", 0.0, 0.3333, 0.2569], ["O", 0.1814, 0.8701, 0.72], ["O", 0.7744, 0.5037, 0.7705], ["P", 0.518, 0.0763, 0.789], ["Ta", 0.6834, 0.4764, 0.7355], ["O", 0.53, 0.3636, 0.8414], ["P", 0.6694, 0.3694, 0.8512], ["O", 0.1911, 0.3282, 0.964], ["O", 0.9092, 0.9769, 0.8648], ["O", 0.2482, 0.1302, 0.742], ["O", 0.4696, 0.9496, 0.8741], ["O", 0.7782, 0.3509, 0.7234], ["Ta", 0.147, 0.2122, 0.7588], ["O", 0.4333, 0.4764, 0.8066], ["O", 0.0472, 0.4278, 0.6806], ["O", 0.4664, 0.616, 0.6781], ["O", 0.0122, 0.0289, 0.9648], ["O", 0.8432, 0.1549, 0.6353], ["O", 0.5757, 0.8276, 0.7129], ["O", 0.35, 0.7001, 0.8113], ["Ta", 0.6623, 0.0759, 0.8824], ["O", 0.4655, 0.9854, 0.8166], ["O", 0.071, 0.1458, 0.9032], ["O", 0.3342, 0.6177, 0.9655], ["O", 0.9172, 0.6617, 0.7205], ["O", 0.6482, 0.2277, 0.8629], ["P", 0.4866, 0.6454, 0.6474], ["O", 0.0043, 0.5896, 0.8637], ["P", 0.0725, 0.2648, 0.8189], ["P", 0.2914, 0.6759, 0.9021], ["O", 0.8413, 0.4916, 0.6713], ["O", 0.6536, 0.6374, 0.7243], ["O", 0.8646, 0.7264, 0.8585], ["O", 0.8646, 0.7055, 0.6332], ["P", 0.002, 0.8405, 0.6454], ["O", 0.5807, 0.7332, 0.8555], ["O", 0.4768, 0.6639, 0.7576], ["O", 0.1727, 0.7011, 0.9133], ["Ta", 0.491, 0.1489, 0.6539], ["Ta", 0.7656, 0.8071, 0.8362], ["O", 0.8953, 0.9373, 0.8069], ["O", 0.3664, 0.0564, 0.6851], ["O", 0.3303, 0.3014, 0.9212], ["Ta", 0.4815, 0.8311, 0.841], ["O", 0.6618, 0.0848, 0.7794], ["P", 0.9898, 0.5228, 0.6678], ["P", 0.6626, 0.1738, 0.9532], ["O", 0.357, 0.6577, 0.6326], ["O", 0.9062, 0.6619, 0.9078], ["Ta", 0.3596, 0.4685, 0.9394], ["O", 0.7356, 0.8545, 0.7548], ["P", 0.0512, 0.7589, 0.7046], ["O", 0.7649, 0.4236, 0.8243], ["O", 0.5386, 0.227, 0.7923], ["O", 0.0941, 0.2348, 0.8518], ["Ta", 0.3405, 0.5528, 0.7879], ["Ta", 0.9907, 0.2315, 0.6679], ["P", 0.7179, 0.2062, 0.7076], ["O", 0.9986, 0.9751, 0.6336], ["Ta", 0.7873, 0.9985, 0.7841], ["O", 0.6568, 0.1767, 0.921], ["P", 0.9818, 0.1286, 0.8762], ["O", 0.1367, 0.3144, 0.6347], ["O", 0.0787, 0.1584, 0.6873], ["O", 0.6837, 0.929, 0.9107], ["O", 0.5258, 0.4302, 0.7614], ["O", 0.548, 0.6481, 0.9216], ["O", 0.3209, 0.6915, 0.8698], ["O", 0.0076, 0.5429, 0.9625], ["O", 0.4275, 0.7922, 0.9219], ["O", 0.1526, 0.1988, 0.8003], ["O", 0.5274, 0.0362, 0.9657], ["P", 0.5785, 0.7993, 0.9286], ["O", 0.5854, 0.0871, 0.7234], ["O", 0.3113, 0.1426, 0.966], ["O", 0.5134, 0.2853, 0.72], ["O", 0.4027, 0.0023, 0.7644], ["O", 0.1548, 0.4254, 0.8134], ["O", 0.0299, 0.5319, 0.6342], ["O", 0.1856, 0.8345, 0.9676], ["O", 0.8838, 0.1898, 0.8835], ["O", 0.4949, 0.517, 0.6313], ["O", 0.1382, 0.8417, 0.6327], ["O", 0.915, 0.1901, 0.8103], ["O", 0.6261, 0.7878, 0.6342], ["Ta", 0.1664, 0.1087, 0.9366], ["Ta", 0.036, 0.7161, 0.9404], ["O", 0.8363, 0.1703, 0.6997], ["O", 0.6923, 0.9975, 0.8492], ["O", 0.9518, 0.1179, 0.7548], ["O", 0.6346, 0.8354, 0.9611], ["O", 0.6653, 0.3101, 0.9659], ["Ta", 0.61, 0.4474, 0.7998], ["P", 0.8942, 0.6188, 0.8751], ["P", 0.6049, 0.7475, 0.735], ["O", 0.2588, 0.5234, 0.9105], ["O", 0.7349, 0.4758, 0.8776], ["O", 0.632, 0.3193, 0.6317], ["O", 0.8755, 0.6988, 0.9643], ["O", 0.3412, 0.1649, 0.6324], ["Ta", 0.3935, 0.0892, 0.7267], ["O", 0.8004, 0.1719, 0.9643], ["O", 0.7085, 0.6444, 0.8116], ["O", 0.6314, 0.8515, 0.8072], ["O", 0.6585, 0.2124, 0.677], ["O", 0.4893, 0.999, 0.6322], ["O", 0.1021, 0.6764, 0.6822], ["O", 0.1239, 0.9304, 0.924], ["O", 0.502, 0.484, 0.9666], ["O", 0.0051, 0.8439, 0.6785], ["O", 0.2183, 0.4088, 0.7567]]}, "definitions": "The barrier for holes is the channel's valence edge less the insulator's, and that for electrons is the insulator's conduction edge less the channel's. By our own rule, the glass's valence edge passes over one filled level for every 20 anions, which in oxides usually puts it 0.2 to 0.7 eV under the highest, and with nitrogen can put it further. Its conduction edge passes over up to as many empty levels that are spread over fewer than ten atoms.", "run_times": ["r²SCAN and HSE06 on the channel's crystal (8 atoms): 8 s on 16 vCPUs (Intel Xeon).", "melt, quench and vibrations of the glass with PET-MAD, 6 runs (105 atoms): 805 to 1,474 s each on 4 vCPUs (AMD EPYC, Intel Xeon).", "r²SCAN relaxation of the glass in the DFT code, 6 runs (105 atoms): 225 to 546 s each on 16 vCPUs (AMD EPYC, Intel Xeon).", "levels of the glass in the DFT code, once with HSE06 and twice with dielectric-dependent PBE0, 6 runs (105 atoms): 241 to 330 s each on 16 vCPUs (AMD EPYC).", "melt and quench of the insulator on the channel with PET-MAD, 10 runs (278 atoms): 673 to 1,725 s each on 16 vCPUs (AMD EPYC, Intel Xeon).", "r²SCAN relaxation of the stack in the DFT code, 10 runs (374 atoms): 181 to 528 s each on 16 vCPUs (AMD EPYC, Intel Xeon)."]}